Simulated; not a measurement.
{"formula": "AlSb", "space_group": "F-43m", "property": "the elastic constants, and the bulk, shear and Young's moduli", "method": {"name": "small strains, starting from the crystal as relaxed in OFR2", "program": "VASP 6.6.1", "run_in": "OFR2", "as_run": ["VASP strained the relaxed crystal, in OFR2."], "in_general": "The cell is strained slightly along each independent direction, its atoms are relaxed, and the elastic constants are read from the stresses, in the ground state's own method and magnetic order. The moduli are Hill's means for a dense polycrystal at 0 K. They say how a perfect crystal gives at first, and nothing of when it yields or breaks. Our DFT code, VASP or ABINIT gives the forces and stresses, and our own scripts fit the constants to them. Outside our DFT code they also relax the atoms, and they correct VASP's stress for its cutoff."}, "notes": ["VASP strained the relaxed crystal, in OFR2."], "structure": {"cell": {"a": 6.144}, "sites": [["Al", "4a", 0, 0, 0], ["Sb", "4c", 0.25, 0.25, 0.25]], "relaxed_in": "OFR2", "starting_structure": "a measured one from the Crystallography Open Database"}, "values": {"bulk_modulus_in_GPa": 57, "shear_modulus_in_GPa": 31, "Young's_modulus_in_GPa": 78}, "notes_on_the_results": {"notes": ["Elastic constants in GPa (atoms relaxed under strains of about 1%): C₁₁ = 85.2, C₁₂ = 42.2, C₄₄ = 39.4.", "A polycrystal, by Hill's mean: bulk modulus 56.5 GPa, shear modulus 30.9 GPa, Young's modulus 78.4 GPa, Poisson's ratio 0.27."]}, "run_times": {"this_calculation": ["The learned potential PET-OMat, finite-difference Hessian to precondition DFT's relaxation, 2 runs (2 atoms): 9 s each on 4 vCPUs (AMD EPYC).", "VASP, OFR2 relaxation in a fixed cell for the elastic constants, 2 runs (2 atoms, 7×7×7 k-mesh): 2.5 min (2 steps) and 2.6 min (3 steps) on 4 vCPUs (Intel Xeon).", "Together these used 22 vCPU-minutes."]}}